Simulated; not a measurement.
{"formula": "La2GeI2", "space_group": "P-3m1", "property": "electronic permittivity and Born charges", "method": {"name": "HSE06 perturbation theory, with the ions held, on the structure from r²SCAN+rVV10", "program": "dft", "known_error": "In our tests of HSE06 on 19 crystals without moments, the electronic permittivity was typically 2% from the measured one, and at worst 35% too low."}, "notes": ["The indices and the reflectance, at normal incidence, hold well below the gap and above the vibrations, and the polarisability is by Clausius and Mossotti's relation. A single permittivity is a mean over directions, and the single index and the reflectance follow from the mean electronic permittivity. The principal indices are listed lowest first, and the birefringence is their spread.", "Tensors have x along a and y in the plane of a and b, and a Born tensor is that of the atom at its site's listed position, with a row for each direction of the field.", "The structure's stability wasn't tested in HSE06.", "The values leave out spin–orbit coupling."], "caution": "Some of these results are doubtful; see the notes after them.", "values": {"electronic_permittivity": 10.1, "refractive_index": 3.18, "principal_refractive_indices": [2.308, 3.539, 3.539], "birefringence": 1.232, "reflectance_below_the_gap": 0.272, "electronic_polarisability_Å3_per_formula_unit": 33.8, "electronic_permittivity_tensor": [[12.5, 0, 0], [0, 12.5, 0], [0, 0, 5.33]], "born_charges_e": [{"site": "La", "mean": 4.04, "tensor": [[5.04, 0, 0], [0, 5.04, 0], [0, 0, 2.02]]}, {"site": "Ge", "mean": -4.94, "tensor": [[-6.49, 0, 0], [0, -6.49, 0], [0, 0, -1.84]]}, {"site": "I", "mean": -1.57, "tensor": [[-1.8, 0, 0], [0, -1.8, 0], [0, 0, -1.1]]}]}, "structure": {"cell": {"a": 4.471, "c": 10.877}, "sites": [["La", "2d", "1/3", "2/3", 0.1544], ["Ge", "1a", 0, 0, 0], ["I", "2d", "1/3", "2/3", 0.6564]], "relaxed_in": "r²SCAN+rVV10", "starting_structure": "a measured one from the Crystallography Open Database"}, "ground_state": {"method": "r²SCAN+rVV10", "program": "dft", "energy_above_hull_meV_per_atom": 0, "magnetic_order": "none"}, "notes_on_the_results": {"notes": ["Where the gap without exact exchange is narrow or closed, as it is here, HSE06's electronic permittivity can be far off.", "The remaining notes are on the crystal's structure and ground state.", "At its size, the gap in r²SCAN+rVV10 is typically 20 to 40% too narrow, by our tests, and can be under half the real one."]}, "run_times": {"this_property": ["HSE06 single point (5 atoms, 50 k-points): 37 s on 16 vCPUs (Intel Xeon).", "HSE06 DFPT permittivity and Born charges with their ground state (5 atoms, 50 k-points, 2,400-point k-mesh for the field's response in a reduced basis, 7,200-point k-mesh for the sum of the electric susceptibility, 18-point k-mesh for the exact exchange in that response): 8.6 min on 32 vCPUs (AMD EPYC).", "Together these used 4.8 vCPU-hours."]}}